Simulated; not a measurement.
{"formula": "C9H13Cl2N3O", "space_group": "P-1", "property": "orbital make-up of the electronic states", "method": {"name": "r²SCAN+rVV10, with Löwdin's projections of the states", "program": "our DFT code", "known_error": "In our tests on 61 crystals, our DFT code and VASP agreed within 0.05 eV on a centre and 1 point on a share nine times in ten, but another choice of orbitals often changes a share by 10 to 60% of itself, and typically moves a centre by 0.1 eV, or by 0.3 for an early metal's d and 0.7 for a metal's p."}, "notes": ["Our DFT code projects the states on free atoms' orbitals, made orthogonal by Löwdin's method, and our own script averages over energy, so counts and shares are approximate.", "A shell's centre is the mean energy of the middle 80% of its filled states, over all its element's atoms, and its marks are the means around their 10% and 90% points. Its count includes its share of the bonds, so a formally empty shell has one too.", "Energies are from the valence-band top, and states are counted down to −12 eV. A shell may have gaps between its marks, so its centre is a mean and needn't be a level. Weight in a distant band can pull a mark far out, and the centre too.", "The shares of the highest filled and the lowest empty state are means over any states that are degenerate with them. Those within 0.3 eV can differ, since a flatter band nearby can outweigh that state.", "The rest of the states lies in shells that aren't named, such as most elements' outer s, or in no orbital, as between the atoms.", "The remaining notes are on the crystal's structure and ground state.", "In a crystal of molecules, the gap in r²SCAN+rVV10 was typically 35 to 45% narrower than by G₀W₀ in our tests."], "caution": "Some of these results are doubtful; see the notes after them.", "values": {"filled_shells": {"C 2p": {"electrons_per_atom": 2.7, "centre_eV": -5.32, "lower_mark_eV": -9.7, "upper_mark_eV": -1.5}, "H 1s": {"electrons_per_atom": 0.5, "centre_eV": -6.83, "lower_mark_eV": -9.9, "upper_mark_eV": -3.7}, "O 2p": {"electrons_per_atom": 5.0, "centre_eV": -4.89, "lower_mark_eV": -8.4, "upper_mark_eV": -2.4}, "N 2p": {"electrons_per_atom": 3.5, "centre_eV": -7.15, "lower_mark_eV": -10.5, "upper_mark_eV": -2.0}, "Cl 3p": {"electrons_per_atom": 5.7, "centre_eV": -1.25, "lower_mark_eV": -1.9, "upper_mark_eV": -0.8}}, "shares_within_0.3_eV_of_the_valence_band_top_percent": {"C 2p": 53, "N 2p": 27, "Cl 3p": 15, "H 1s": 1, "O 2p": 1, "the rest": 3}, "shares_within_0.3_eV_of_the_conduction_band_bottom_percent": {"C 2p": 79, "N 2p": 17, "Cl 3p": 1, "the rest": 3}, "shares_of_the_highest_filled_state_percent": {"C 2p": 54, "N 2p": 25, "Cl 3p": 17, "H 1s": 1, "the rest": 3}, "shares_of_the_lowest_empty_state_percent": {"C 2p": 81, "N 2p": 15, "the rest": 3}}, "structure": {"cell": {"a": 6.871, "b": 8.851, "c": 9.906, "alpha": 70.12, "beta": 89.28, "gamma": 70.41}, "sites": [["C", "2i", 0.0309, 0.1757, 0.4993], ["C", "2i", 0.0567, 0.1827, 0.7407], ["C", "2i", 0.1018, 0.6528, 0.3095], ["C", "2i", 0.1191, 0.6639, 0.5513], ["C", "2i", 0.1188, 0.0988, 0.6445], ["C", "2i", 0.1884, 0.5741, 0.4562], ["C", "2i", 0.319, 0.4117, 0.2588], ["C", "2i", 0.34, 0.4077, 0.5007], ["C", "2i", 0.4021, 0.3262, 0.4032], ["H", "2i", -0.0356, 0.7842, 0.8654], ["H", "2i", 0.0892, 0.1073, 0.4264], ["H", "2i", 0.1249, 0.6296, 0.107], ["H", "2i", 0.1706, 0.6164, 0.8938], ["H", "2i", 0.1854, 0.6011, 0.6635], ["H", "2i", 0.19, 0.1978, 0.9141], ["H", "2i", 0.2391, 0.9729, 0.68], ["H", "2i", 0.2262, 0.8601, 0.9275], ["H", "2i", 0.3254, 0.9222, 0.0465], ["H", "2i", 0.3636, 0.3592, 0.1741], ["H", "2i", 0.4055, 0.3437, 0.6133], ["H", "2i", 0.421, 0.9451, 0.8848], ["H", "2i", 0.5147, 0.197, 0.4377], ["O", "2i", 0.1056, 0.7218, 0.916], ["N", "2i", 0.1303, 0.1172, 0.8873], ["N", "2i", 0.1749, 0.568, 0.2169], ["N", "2i", 0.2864, 0.9503, 0.9375], ["Cl", "2i", 0.3361, 0.0067, 0.232], ["Cl", "2i", 0.3487, 0.3747, 0.9033]], "relaxed_in": "r²SCAN+rVV10", "starting_structure": "a measured one from the Crystallography Open Database"}, "ground_state": {"method": "r²SCAN+rVV10", "program": "our DFT code", "energy_above_hull_meV_per_atom": 202, "magnetic_order": "none"}, "notes_on_the_results": {"notes": ["What a shell has below the lowest energy that is counted, as in the 2s bands of N, O and F, is left out, so its count can be short. That limit may run through a band here, so the marks and centres of N 2p may depend on it."]}, "run_times": {"this_property": ["Our DFT code, r²SCAN+rVV10 single point with density of states (56 atoms, 48 k-points, 378-point k-mesh for the density of states): 74 s on 16 vCPUs (AMD EPYC)."]}}